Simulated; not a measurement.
{"formula": "Cs2CaTa6Cl18", "space_group": "R-3", "property": "elastic stiffness", "method": {"name": "r²SCAN, from the stresses under strains of about 1% with the atoms relaxed, at 0 K", "program": "dft", "known_error": "In our tests of r²SCAN on semiconductors and insulators without moments, the bulk modulus was typically 6% from the measured one (167 crystals), and the shear modulus 4%, mostly too high (57)."}, "notes": ["The constants are the independent ones, in Voigt's notation, with x along a and y in the plane of a and b.", "The first three moduli are a polycrystal's, as Hill's means of Reuss's and Voigt's bounds, and they give the sound speeds and the Debye temperature. The hydrostatic bulk modulus is a single crystal's, in the limit of zero pressure. The minimum conductivity is Cahill's estimate of what vibrations alone would carry in the same solid fully disordered, at high temperature, and isn't the crystal's.", "An elastically stable crystal can still have unstable vibrations.", "The values leave out spin–orbit coupling.", "The remaining notes are on the crystal's structure and ground state.", "The gap of a halide in r²SCAN is typically 25 to 35% too narrow, by our tests.", "With spin–orbit coupling a gap in r²SCAN is usually too narrow, so it needn't be nearer the real one than the gap without."], "values": {"bulk_modulus_GPa": 22.9, "shear_modulus_GPa": 14.4, "young_modulus_GPa": 35.7, "poisson_ratio": 0.24, "elastically_stable": true, "elastic_constants_GPa": {"C11": 38.0, "C12": 10.3, "C13": 15.8, "C33": 49.4, "C44": 16.8, "C14": -2.2, "C15": -4.1}, "density_g_per_cm3": 4.97, "hydrostatic_bulk_modulus_GPa": 22.5, "bulk_modulus_bounds_GPa": [22.5, 23.2], "shear_modulus_bounds_GPa": [13.7, 15.1], "universal_anisotropy_index": 0.52, "bulk_over_shear_modulus": 1.59, "young_moduli_along_x_y_z_GPa": [30.3, 30.3, 39.1], "linear_compressibilities_along_x_y_z_per_TPa": [17.8, 17.8, 8.85], "longitudinal_sound_speed_km_per_s": 2.91, "transverse_sound_speed_km_per_s": 1.7, "mean_sound_speed_km_per_s": 1.89, "debye_temperature_K": 192, "minimum_lattice_thermal_conductivity_W_per_m_K": 0.41}, "structure": {"cell": {"a": 9.504, "c": 26.023}, "sites": [["Cs", "6c", 0, 0, 0.2754], ["Ca", "3a", 0, 0, 0], ["Ta", "18f", 0.041, 0.1922, 0.5451], ["Cl", "18f", 0.0144, 0.2453, 0.938], ["Cl", "18f", 0.0486, 0.2299, 0.392], ["Cl", "18f", 0.0544, 0.2578, 0.1662]], "relaxed_in": "r²SCAN", "starting_structure": "a calculated one from the Materials Cloud three-dimensional crystals database, as copied in the data set Massive Atomic Diversity"}, "ground_state": {"method": "r²SCAN", "program": "dft", "energy_above_hull_meV_per_atom": 0, "magnetic_order": "none"}, "run_times": {"this_property": ["r²SCAN relaxation in a fixed cell for the elastic constants, 5 runs (27 atoms, 3×3×3 k-mesh): from 12 s (3 steps) to 27 s (4 steps) on 16 vCPUs (AMD EPYC), summing to 1.8 min."]}}